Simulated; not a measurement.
{"formula": "Y2CBr2", "space_group": "R-3m", "property": "refractive index and optical absorption", "method": {"name": "r²SCAN+rVV10 by independent particles, moved to HSE06's gap, without excitons, local fields, phonons or spin–orbit coupling", "program": "dft", "known_error": "In our tests on 54 crystals with direct gaps over 1.2 eV, it missed the refractive index measured below the gap by 3% on average, while Abbe numbers were about a quarter too high, and absorption near the edge was often only half the measured."}, "notes": ["Local fields would lower the index and the absorption most for light polarised perpendicular to its layers. In our tests on four layered semiconductors, that index less the one within the layers was 0.2 to 0.6 too high, so a large birefringence may be half the real one, and a small one many times too small or of the wrong sign.", "The onsets share the error of HSE06's gap. In our tests on 150 semiconductors to which it gave 1 to 4 eV, HSE06 missed the measured gap by 0.3 eV on average, and was up to about 1 eV too narrow in ionic ones.", "Coordinates of k are in the reciprocal axes of the conventional cell.", "The remaining notes are on the crystal's structure and ground state.", "The gap in r²SCAN+rVV10 is typically 20 to 30% too narrow, by our tests."], "values": {"refractive_index_at_long_wavelengths": 2.59, "electronic_permittivity": 6.69, "refractive_index_at_589_nm": 2.56, "refractive_index_at_589_nm_by_polarisation": {"across c": 2.57, "along c": 2.65}, "birefringence_at_long_wavelengths": 0.273, "birefringence_at_589_nm": 0.083, "abbe_number": null, "onset_of_direct_absorption_at_1_per_μm_eV": 1.66, "onset_above_band_gap_eV": 0.08, "onset_of_direct_absorption_at_10_per_μm_eV": 1.7, "direct_absorption_at_589_nm_per_μm": 19, "efficiency_of_an_ideal_solar_cell_0.5_μm_thick_by_direct_absorption_percent": 27.9}, "structure": {"cell": {"a": 3.75, "c": 29.093}, "sites": [["Y", "6c", 0, 0, 0.3791], ["C", "3a", 0, 0, 0], ["Br", "6c", 0, 0, 0.2216]], "relaxed_in": "r²SCAN+rVV10", "starting_structure": "a calculated one from the Materials Cloud three-dimensional crystals database, as copied in the data set Massive Atomic Diversity"}, "ground_state": {"method": "r²SCAN+rVV10", "program": "dft", "energy_above_hull_meV_per_atom": 0, "magnetic_order": "none"}, "notes_on_the_results": {"notes": ["Every transition is moved up by 0.47 eV, which makes the least direct gap 1.66 eV, as in HSE06. The band gap in HSE06 is 1.58 eV, and without phonons nothing is absorbed between the two.", "The transition across r²SCAN+rVV10's least direct gap, at the zone-boundary point k = (0.5, 0, 0.5), is allowed: its Kane energy 2|p|²/m is 1.06 eV, as a mean over polarisations (1.6 across c and 0.00 along c).", "Some polarisation reaches 1 per μm at 1.66 eV, and at 1.89 eV all of them do, a spread of 0.24 eV. By axis, it is first reached at 1.66 eV across c and 1.89 eV along c.", "Up to 9 eV, the mean ε₂, smoothed, has peaks of 5.3 at 1.9 eV, 4.1 at 3.1 eV, 6.0 at 6.6 eV and 8.7 at 7.6 eV.", "Light of 589 nm lies above the direct gap, so the index there is the real part of a complex one, which we haven't tested and which can change fast with the wavelength. The mean index doesn't rise from 656 nm to 486, where it is 2.90 and 2.39, so it has no Abbe number.", "Sunlight (AM1.5G) offers 26.3 mA/cm² above the band gap of 1.58 eV, of which a film 500 nm thick on a mirror, with no reflection at its front, absorbs 23.7 by direct transitions. With only the radiative loss of a perfect absorber with that gap, a film's efficiency would be 27.9%."]}, "run_times": {"this_property": ["HSE06 single point with band energies (5 atoms, 128 k-points, bands at 1 k-point): 12 s on 16 vCPUs (AMD EPYC).", "r²SCAN+rVV10 single point with independent-particle optics, 2 runs (5 atoms, 169 k-points): 9 s (1 k-point for the optics, 19 empty bands) and 2.1 min (33 empty bands) on 4 vCPUs (AMD EPYC).", "Together these used 12 vCPU-minutes."]}}